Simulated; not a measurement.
{"formula": "ScZrCoNi", "space_group": "F-43m", "property": "magnetic moments under pressure", "method": {"name": "r²SCAN, from cells of slightly less and more volume with the shape and atoms relaxed, at 0 K", "program": "dft", "known_error": "In our tests of r²SCAN on three strongly magnetic metals, the net moment's fall with pressure was within 12% of the measured one in two of them, but three times too small in YFe₂, and in 29 crystals whose d ln m/d ln V was 1 or more, another meta-GGA found no magnetic order in half, and typically differed by a factor of two in the rest."}, "notes": ["The remaining notes are on the crystal's structure and ground state.", "r²SCAN puts the magnetic metals Cr, Fe and Co too low in energy beside many of their compounds, so one that has been made can seem unstable, most of all where that element is among its competing phases.", "r²SCAN can give a metal moments that are too large, or that the real one lacks, and can choose the wrong order."], "caution": "The crystal's structure or ground state is in some doubt; see the notes after the results.", "values": {"log_moment_slope_with_log_volume": 1.77, "hydrostatic_bulk_modulus_GPa": 121}, "structure": {"cell": {"a": 6.364}, "sites": [["Sc", "4a", 0, 0, 0], ["Zr", "4b", 0.5, 0.5, 0.5], ["Co", "4c", 0.25, 0.25, 0.25], ["Ni", "4d", 0.75, 0.75, 0.75]], "relaxed_in": "r²SCAN", "starting_structure": "a calculated one from the Alexandria database"}, "ground_state": {"method": "r²SCAN", "program": "dft", "energy_above_hull_meV_per_atom": 59, "magnetic_order": "antiferromagnetic", "kind_of_order_is_decided_in_this_method": false}, "notes_on_the_results": {"notes": ["With 2% less and more volume (steps of 0.02 in ln V), and the shape and atoms relaxed, in the same magnetic order, the pressure changes by +2.51 and −2.33 GPa, which is a bulk modulus of 121 GPa.", "The integral of the spin density's size, which is 0.65 μB per atom, changes by −3.68% when squeezed and by +3.41% when stretched, so d ln m/d ln V is 1.77.", "The remaining notes are on the crystal's structure and ground state.", "The magnetic order is undecided, since the lowest states are too close to rank with confidence.", "In its magnetic order, a distortion strains the crystal by up to 1.5%, which is averaged out in the structure that is given."]}, "run_times": {"this_property": ["r²SCAN relaxation in a fixed cell, 5 runs (16 atoms, 384 k-points, spin-polarised): from 50 s (3 steps) to 2.8 min (2 steps) on 16 vCPUs, summing to 8.2 min."]}}